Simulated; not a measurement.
{"series": "Ions by the loss of F from SnF2X, in the gas", "what_changes": "the ligand X", "about": "These values are gathered from the members' own records, and the series may have further members that aren't given here. A pair of members is compared in the methods that have both. The methods disagree on it if two put it in opposite orders, each by more than any stated margin, and it's otherwise too close to tell if one is within that margin. Signs are counted likewise. A percentage is null where the mean size is within the margin. Agreement between methods doesn't show that they're right.", "quantities": [{"quantity": "the threshold at 0 K of dissociative attachment, with the electron on what is lost, in eV", "methods_and_checks": ["A threshold is the least energy that an electron has to bring for the parts at rest, with no barrier or resonance calculated, and a negative one means that the step gives out energy. Single points in PySCF, in a triple-zeta basis with diffuse functions (quadruple zeta for CCSD(T)), on ωB97X-D3(BJ) structures, with a shared spin–orbit shift and, unless the value is vertical, zero-point energy. A member may never have been made. Each ion has the lowest form that any start reached. Other isomers weren't searched for, and may lie lower. Thresholds of attachment aren't checked against measurements."], "members": [{"member": "e⁻ + SnHF2 → SnHF + F⁻ (X = H)", "ωB97M-V": 0.15, "PBE0-D3(BJ)": 0.25, "r²SCAN-D4": 0.42, "B2GP-PLYP-D3(BJ)": 0.08, "CCSD(T)": 0.14}, {"member": "e⁻ + SnMeF2 → SnMeF + F⁻ (X = Me)", "ωB97M-V": 0.22, "PBE0-D3(BJ)": 0.32, "r²SCAN-D4": 0.49, "B2GP-PLYP-D3(BJ)": 0.15, "CCSD(T)": 0.21}, {"member": "e⁻ + SnF3 → SnF2 + F⁻ (X = F)", "ωB97M-V": -0.77, "PBE0-D3(BJ)": -0.66, "r²SCAN-D4": -0.5, "B2GP-PLYP-D3(BJ)": -0.88, "CCSD(T)": -0.78}, {"member": "e⁻ + SnF2Cl → SnFCl + F⁻ (X = Cl)", "ωB97M-V": -0.59, "PBE0-D3(BJ)": -0.5, "r²SCAN-D4": -0.35, "B2GP-PLYP-D3(BJ)": -0.71, "CCSD(T)": -0.61}, {"member": "e⁻ + SnF2Br → SnFBr + F⁻ (X = Br)", "ωB97M-V": -0.51, "PBE0-D3(BJ)": -0.43, "r²SCAN-D4": -0.28, "B2GP-PLYP-D3(BJ)": -0.63, "CCSD(T)": -0.53}, {"member": "e⁻ + SnF2I → SnFI + F⁻ (X = I)", "ωB97M-V": -0.36, "PBE0-D3(BJ)": -0.29, "r²SCAN-D4": -0.14, "B2GP-PLYP-D3(BJ)": -0.48, "CCSD(T)": -0.38}, {"member": "e⁻ + SnF2(NH2) → SnF(NH2) + F⁻ (X = NH2, amido)", "ωB97M-V": -0.43, "PBE0-D3(BJ)": -0.29, "r²SCAN-D4": -0.14, "B2GP-PLYP-D3(BJ)": -0.52, "CCSD(T)": -0.44}, {"member": "e⁻ + SnF2(OH) → SnF(OH) + F⁻ (X = OH, hydroxo)", "ωB97M-V": -0.65, "PBE0-D3(BJ)": -0.54, "r²SCAN-D4": -0.39, "B2GP-PLYP-D3(BJ)": -0.76, "CCSD(T)": -0.66}], "agreement": {"margin": 0.05, "all methods": {"on_each_member's_sign": {"agree": 8, "disagree": 0}, "on_each_pair's_order": {"agree": 26, "disagree": 0, "too_close_to_tell": 2}}, "PBE0-D3(BJ) against ωB97M-V": {"on_each_member's_sign": {"agree": 8, "disagree": 0}, "on_each_pair's_order": {"agree": 26, "disagree": 0, "too_close_to_tell": 2}, "mean_difference": 0.1, "mean_absolute_difference_as_percent_of_the_mean_size": 21.7, "mean_absolute_difference_in_changes_between_members_as_percent_of_their_mean_size": 6.0}, "r²SCAN-D4 against ωB97M-V": {"on_each_member's_sign": {"agree": 8, "disagree": 0}, "on_each_pair's_order": {"agree": 26, "disagree": 0, "too_close_to_tell": 2}, "mean_difference": 0.256, "mean_absolute_difference_as_percent_of_the_mean_size": 55.7, "mean_absolute_difference_in_changes_between_members_as_percent_of_their_mean_size": 6.8}, "B2GP-PLYP-D3(BJ) against ωB97M-V": {"on_each_member's_sign": {"agree": 8, "disagree": 0}, "on_each_pair's_order": {"agree": 26, "disagree": 0, "too_close_to_tell": 2}, "mean_difference": -0.101, "mean_absolute_difference_as_percent_of_the_mean_size": 22.0, "mean_absolute_difference_in_changes_between_members_as_percent_of_their_mean_size": 5.9}, "CCSD(T) against ωB97M-V": {"on_each_member's_sign": {"agree": 8, "disagree": 0}, "on_each_pair's_order": {"agree": 27, "disagree": 0, "too_close_to_tell": 1}, "mean_difference": -0.0138, "mean_absolute_difference_as_percent_of_the_mean_size": 3.0, "mean_absolute_difference_in_changes_between_members_as_percent_of_their_mean_size": 1.3}}}, {"quantity": "the threshold at 0 K of dissociative ionisation, in eV", "methods_and_checks": ["A threshold is the least energy that an electron has to bring for the parts at rest, with no barrier or resonance calculated, and a negative one means that the step gives out energy. Single points in PySCF, in a triple-zeta basis with diffuse functions (quadruple zeta for CCSD(T)), on ωB97X-D3(BJ) structures, with a shared spin–orbit shift and, unless the value is vertical, zero-point energy. A member may never have been made. Each ion has the lowest form that any start reached. Other isomers weren't searched for, and may lie lower. The check that follows covers only the members that are marked as within it. On 16 measured thresholds of dissociative ionisation (of halomethanes, three hydrides and three carbonyls), ωB97M-V is off by a mean of 0.25 eV (2.1%), which passes the limit of 3% that was set beforehand, as do its trends."], "members": [{"member": "e⁻ + SnHF2 → SnHF⁺ + F + 2 e⁻ (X = H)", "ωB97M-V": 12.85, "PBE0-D3(BJ)": 12.75, "r²SCAN-D4": 12.93, "B2GP-PLYP-D3(BJ)": 12.79, "CCSD(T)": 12.91}, {"member": "e⁻ + SnMeF2 → SnMeF⁺ + F + 2 e⁻ (X = Me)", "ωB97M-V": 12.23, "PBE0-D3(BJ)": 12.11, "r²SCAN-D4": 12.27, "B2GP-PLYP-D3(BJ)": 12.14, "CCSD(T)": 12.28}, {"member": "e⁻ + SnF3 → SnF2⁺ + F + 2 e⁻ (X = F)", "ωB97M-V": 13.62, "PBE0-D3(BJ)": 13.51, "r²SCAN-D4": 13.67, "B2GP-PLYP-D3(BJ)": 13.61, "CCSD(T)": 13.72}, {"member": "e⁻ + SnF2Cl → SnFCl⁺ + F + 2 e⁻ (X = Cl)", "ωB97M-V": 13.16, "PBE0-D3(BJ)": 13.04, "r²SCAN-D4": 13.23, "B2GP-PLYP-D3(BJ)": 13.11, "CCSD(T)": 13.23}, {"member": "e⁻ + SnF2Br → SnFBr⁺ + F + 2 e⁻ (X = Br)", "ωB97M-V": 12.92, "PBE0-D3(BJ)": 12.8, "r²SCAN-D4": 12.99, "B2GP-PLYP-D3(BJ)": 12.85, "CCSD(T)": 12.98}, {"member": "e⁻ + SnF2I → SnFI⁺ + F + 2 e⁻ (X = I)", "ωB97M-V": 12.08, "PBE0-D3(BJ)": 12.11, "r²SCAN-D4": 12.36, "B2GP-PLYP-D3(BJ)": 12.02, "CCSD(T)": 12.15}, {"member": "e⁻ + SnF2(NH2) → SnF(NH2)⁺ + F + 2 e⁻ (X = NH2, amido)", "ωB97M-V": 11.97, "PBE0-D3(BJ)": 11.91, "r²SCAN-D4": 12.12, "B2GP-PLYP-D3(BJ)": 11.87, "CCSD(T)": 12.03}, {"member": "e⁻ + SnF2(OH) → SnF(OH)⁺ + F + 2 e⁻ (X = OH, hydroxo)", "ωB97M-V": 12.91, "PBE0-D3(BJ)": 12.78, "r²SCAN-D4": 12.93, "B2GP-PLYP-D3(BJ)": 12.88, "CCSD(T)": 13.0}], "agreement": {"margin": 0.05, "all methods": {"on_each_member's_sign": {"agree": 8, "disagree": 0}, "on_each_pair's_order": {"agree": 24, "disagree": 1, "too_close_to_tell": 3}}, "PBE0-D3(BJ) against ωB97M-V": {"on_each_member's_sign": {"agree": 8, "disagree": 0}, "on_each_pair's_order": {"agree": 24, "disagree": 0, "too_close_to_tell": 4}, "mean_difference": -0.0913, "mean_absolute_difference_as_percent_of_the_mean_size": 0.8, "mean_absolute_difference_in_changes_between_members_as_percent_of_their_mean_size": 7.8}, "r²SCAN-D4 against ωB97M-V": {"on_each_member's_sign": {"agree": 8, "disagree": 0}, "on_each_pair's_order": {"agree": 25, "disagree": 1, "too_close_to_tell": 2}, "mean_difference": 0.095, "mean_absolute_difference_as_percent_of_the_mean_size": 0.7, "mean_absolute_difference_in_changes_between_members_as_percent_of_their_mean_size": 12.9}, "B2GP-PLYP-D3(BJ) against ωB97M-V": {"on_each_member's_sign": {"agree": 8, "disagree": 0}, "on_each_pair's_order": {"agree": 27, "disagree": 0, "too_close_to_tell": 1}, "mean_difference": -0.0588, "mean_absolute_difference_as_percent_of_the_mean_size": 0.5, "mean_absolute_difference_in_changes_between_members_as_percent_of_their_mean_size": 5.2}, "CCSD(T) against ωB97M-V": {"on_each_member's_sign": {"agree": 8, "disagree": 0}, "on_each_pair's_order": {"agree": 27, "disagree": 0, "too_close_to_tell": 1}, "mean_difference": 0.07, "mean_absolute_difference_as_percent_of_the_mean_size": 0.6, "mean_absolute_difference_in_changes_between_members_as_percent_of_their_mean_size": 2.8}}}, {"quantity": "the threshold at 0 K of dissociative attachment, with the electron on what remains, in eV", "methods_and_checks": ["A threshold is the least energy that an electron has to bring for the parts at rest, with no barrier or resonance calculated, and a negative one means that the step gives out energy. Single points in PySCF, in a triple-zeta basis with diffuse functions (quadruple zeta for CCSD(T)), on ωB97X-D3(BJ) structures, with a shared spin–orbit shift and, unless the value is vertical, zero-point energy. A member may never have been made. Each ion has the lowest form that any start reached. Other isomers weren't searched for, and may lie lower. Thresholds of attachment aren't checked against measurements."], "members": [{"member": "e⁻ + SnHF2 → SnHF⁻ + F (X = H)", "ωB97M-V": 2.35, "PBE0-D3(BJ)": 2.27, "r²SCAN-D4": 2.43, "B2GP-PLYP-D3(BJ)": 2.33, "CCSD(T)": 2.34}, {"member": "e⁻ + SnMeF2 → SnMeF⁻ + F (X = Me)", "ωB97M-V": 2.67, "PBE0-D3(BJ)": 2.6, "r²SCAN-D4": 2.76, "B2GP-PLYP-D3(BJ)": 2.63, "CCSD(T)": 2.65}, {"member": "e⁻ + SnF3 → SnF2⁻ + F (X = F)", "ωB97M-V": 1.5, "PBE0-D3(BJ)": 1.44, "r²SCAN-D4": 1.63, "B2GP-PLYP-D3(BJ)": 1.43, "CCSD(T)": 1.51}, {"member": "e⁻ + SnF2Cl → SnFCl⁻ + F (X = Cl)", "ωB97M-V": 1.4, "PBE0-D3(BJ)": 1.34, "r²SCAN-D4": 1.52, "B2GP-PLYP-D3(BJ)": 1.33, "CCSD(T)": 1.4}, {"member": "e⁻ + SnF2Br → SnFBr⁻ + F (X = Br)", "ωB97M-V": 1.4, "PBE0-D3(BJ)": 1.34, "r²SCAN-D4": 1.52, "B2GP-PLYP-D3(BJ)": 1.34, "CCSD(T)": 1.39}, {"member": "e⁻ + SnF2I → SnFI⁻ + F (X = I)", "ωB97M-V": 1.41, "PBE0-D3(BJ)": 1.35, "r²SCAN-D4": 1.54, "B2GP-PLYP-D3(BJ)": 1.37, "CCSD(T)": 1.42}, {"member": "e⁻ + SnF2(NH2) → SnF(NH2)⁻ + F (X = NH2, amido)", "ωB97M-V": 2.37, "PBE0-D3(BJ)": 2.33, "r²SCAN-D4": 2.52, "B2GP-PLYP-D3(BJ)": 2.32, "CCSD(T)": 2.35}, {"member": "e⁻ + SnF2(OH) → SnF(OH)⁻ + F (X = OH, hydroxo)", "ωB97M-V": 1.93, "PBE0-D3(BJ)": 1.87, "r²SCAN-D4": 2.04, "B2GP-PLYP-D3(BJ)": 1.86, "CCSD(T)": 1.92}], "agreement": {"margin": 0.05, "all methods": {"on_each_member's_sign": {"agree": 8, "disagree": 0}, "on_each_pair's_order": {"agree": 24, "disagree": 0, "too_close_to_tell": 4}}, "PBE0-D3(BJ) against ωB97M-V": {"on_each_member's_sign": {"agree": 8, "disagree": 0}, "on_each_pair's_order": {"agree": 24, "disagree": 0, "too_close_to_tell": 4}, "mean_difference": -0.0612, "mean_absolute_difference_as_percent_of_the_mean_size": 3.3, "mean_absolute_difference_in_changes_between_members_as_percent_of_their_mean_size": 1.9}, "r²SCAN-D4 against ωB97M-V": {"on_each_member's_sign": {"agree": 8, "disagree": 0}, "on_each_pair's_order": {"agree": 24, "disagree": 0, "too_close_to_tell": 4}, "mean_difference": 0.116, "mean_absolute_difference_as_percent_of_the_mean_size": 6.2, "mean_absolute_difference_in_changes_between_members_as_percent_of_their_mean_size": 4.4}, "B2GP-PLYP-D3(BJ) against ωB97M-V": {"on_each_member's_sign": {"agree": 8, "disagree": 0}, "on_each_pair's_order": {"agree": 24, "disagree": 0, "too_close_to_tell": 4}, "mean_difference": -0.0525, "mean_absolute_difference_as_percent_of_the_mean_size": 2.8, "mean_absolute_difference_in_changes_between_members_as_percent_of_their_mean_size": 3.5}, "CCSD(T) against ωB97M-V": {"on_each_member's_sign": {"agree": 8, "disagree": 0}, "on_each_pair's_order": {"agree": 24, "disagree": 0, "too_close_to_tell": 4}, "mean_difference": -0.00625, "mean_absolute_difference_as_percent_of_the_mean_size": 0.6, "mean_absolute_difference_in_changes_between_members_as_percent_of_their_mean_size": 2.3}}}]}